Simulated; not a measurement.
{"formula": "Ti6Rh5Au", "space_group": "Immm", "property": "relaxed structure and formation energy", "method": {"name": "r²SCAN", "program": "dft", "known_error": "On alloys and other crystals with few anions or none in our tests, it missed measured formation enthalpies by 0.05 eV per atom and volumes by 1.5% on average. Its competing phases and elements may have used any of our builds. Put on one zero, their energies agreed within 0.13 meV per atom in nine of ten, but about one magnetic run in fifty ended in another state."}, "notes": ["A learned potential took the relaxation's first steps, and DFT finished it. No distortion of lower symmetry was looked for, except any that an order of spins or orbitals brings, so the crystal may be unstable against one.", "The values with spin–orbit coupling rest on a further run, with no atom moved and the spins started along c. All the others leave it out.", "The hull is built from a list of measured and predicted phases of these elements, in the same method. Most of those were relaxed by a learned potential and then loosely by DFT, which in a few left the potential's cell as it was.", "In our tests the cohesive energies of 22 transition metals missed by 0.4 eV per atom on average, and a compound carries its elements' errors in proportion.", "The states at the Fermi level are averaged over about 0.1 eV.", "A label such as Ti1 counts that element's sites, in the structure's order.", "The formation energy is relative to ω-Ti (lower in r²SCAN than its usual form), fcc Rh and fcc Au.", "Our list of phases has no other structure of this formula, so none was compared."], "caution": "Some of these results are doubtful; see the notes after them.", "values": {"formation_energy_eV_per_atom": -0.71, "energy_above_hull_meV_per_atom": 48, "cohesive_energy_eV_per_atom": 5.6, "band_gap_eV": 0.0, "states_at_fermi_level_per_eV_per_atom": 0.91, "unenhanced_sommerfeld_coefficient_mJ_per_K2_per_mol_of_atoms": 2.14, "density_g_per_cm3": 9.2, "volume_Å3_per_atom": 15.03, "magnetic_order": "antiferromagnetic", "kind_of_order_is_decided_in_this_method": true, "net_moment_μB_per_formula_unit": 0.0, "formation_energy_with_spin_orbit_eV_per_atom": -0.717, "band_gap_with_spin_orbit_eV": 0.0, "states_at_fermi_level_with_spin_orbit_per_eV_per_atom": 0.9, "dimensions_of_bonding": 3, "is_polar": false, "nearest_neighbours_Å": {"Ti–Rh": 2.65, "Ti–Au": 2.78}, "neighbours": {"Ti1": "6 Rh (2 at 2.65, 2 at 2.68 and 2 at 2.76 Å), 2 Au at 2.79 Å and 5 Ti (4 at 2.92 and 1 at 3.36 Å)", "Ti2": "7 Rh at 2.69 to 2.76 Å, 1 Au at 2.78 Å and 4 Ti (2 at 2.85 and 2 at 2.92 Å) [cuboctahedron]", "Rh1": "8 Ti (4 at 2.65 and 4 at 2.71 Å) and 4 Rh at 2.92 Å [cuboctahedron]", "Rh2": "8 Ti (2 at 2.68, 4 at 2.69 and 2 at 2.70 Å) and 4 Rh (2 at 2.91 and 2 at 2.92 Å) [cuboctahedron]", "Rh3": "8 Ti (2 at 2.69 and 6 at 2.76 Å), 2 Au at 2.86 Å and 2 Rh at 2.91 Å [cuboctahedron]", "Au": "8 Ti (4 at 2.78 and 4 at 2.79 Å) and 4 Rh at 2.86 Å [cuboctahedron]"}, "lowest_mixture_of_other_formulas": [{"formula": "TiRh", "space_group": "Cmcm", "share_of_atoms": 0.833, "formation_energy_eV_per_atom": -0.814, "structure_is_by_analogy": true}, {"formula": "TiAu", "space_group": "Pmma", "share_of_atoms": 0.167, "formation_energy_eV_per_atom": -0.478, "structure_is_from": "the Materials Project"}], "energy_above_that_mixture_meV_per_atom": 48}, "structure": {"cell": {"a": 4.101, "b": 7.156, "c": 12.29}, "sites": [["Ti", "4g", 0, 0.2347, 0], ["Ti", "8l", 0, 0.2572, 0.3304], ["Rh", "2b", 0, 0.5, 0.5], ["Rh", "4i", 0, 0, 0.1696], ["Rh", "4j", 0.5, 0, 0.3372], ["Au", "2c", 0.5, 0.5, 0]], "relaxed_in": "r²SCAN", "before_relaxation": {"source": "a calculated one from the Alexandria database", "space_group": "Immm", "cell": {"a": 4.128, "b": 7.172, "c": 12.38}, "sites": [["Ti", "4g", 0, 0.2343, 0], ["Ti", "8l", 0, 0.2575, 0.3307], ["Rh", "2b", 0, 0.5, 0.5], ["Rh", "4i", 0, 0, 0.1706], ["Rh", "4j", 0.5, 0, 0.3379], ["Au", "2c", 0.5, 0.5, 0]]}}, "notes_on_the_results": {"notes": ["DFT often gives a metal weak moments that the real one lacks, so this one's may not be real."]}, "run_times": {"relaxation_and_ground_state": ["The learned potential PET-MAD, first guess at the structure, which DFT may not use (12 atoms): 12 s on 4 vCPUs (Intel Xeon).", "r²SCAN single point, 14 runs (12 atoms): from 18 s (192 k-points, light settings) to 61 s (192 k-points, spin-polarised, light settings) on 4 vCPUs (Intel Xeon), summing to 8.6 min.", "r²SCAN single point, 5 runs (spin-polarised): from 32 s (12 atoms, 480 k-points) to 89 s (24 atoms, 240 k-points) on 16 vCPUs (Intel Xeon), summing to 4.0 min.", "r²SCAN relaxation, 5 runs: from 16 s (12 atoms, 243 k-points, 6 steps) to 1.8 min (24 atoms, 240 k-points, spin-polarised, 4 steps) on 16 vCPUs (Intel Xeon), summing to 4.0 min.", "r²SCAN single point (12 atoms, 192 k-points, spin-polarised, light settings): 5.1 min on 4 vCPUs (Intel Xeon).", "r²SCAN single point with band energies (24 atoms, 240 k-points, bands at 130 k-points, spin-polarised): 2.0 min on 16 vCPUs (Intel Xeon).", "r²SCAN single point with density of states (24 atoms, 48 k-points, 384-point k-mesh for the density of states, spin-polarised): 57 s on 16 vCPUs (Intel Xeon).", "r²SCAN+SOC single point with density of states (24 atoms, 48 k-points, 384-point k-mesh for the density of states): 3.3 min on 16 vCPUs (Intel Xeon).", "Together these used 4.7 vCPU-hours."]}}